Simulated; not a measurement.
{"formula": "CsTlTcF6", "space_group": "P4_2nm", "property": "Bader charges", "method": {"name": "r²SCAN, with Bader's analysis of the density", "program": "our DFT code", "known_error": "In our tests on over 100 crystals, our DFT code's and VASP's mean charges of an element differed by 0.01 e in the median, and by about 0.3 e at most, in perchlorates, where our DFT code's match a calculation with all the electrons."}, "notes": ["A Bader charge is not an oxidation state: in a salt it's usually smaller, and in an alloy it also counts how the atoms share the space.", "Our own script averages the atoms' charges, and gives any maximum of the density on a bond between two like atoms of a non-metal or metalloid to those atoms.", "The values leave out spin–orbit coupling.", "The remaining notes are on the crystal's structure and ground state.", "r²SCAN can choose the wrong magnetic order, or give one to a crystal that really has none."], "caution": "The crystal's structure or ground state is in some doubt; see the notes after the results.", "structure": {"cell": {"a": 5.761, "c": 12.02}, "sites": [["Cs", "2a", 0, 0, 0], ["Tl", "2a", 0, 0, 0.3252], ["Tc", "2a", 0, 0, 0.667], ["F", "4c", 0.1602, 0.1602, 0.5477], ["F", "4c", 0.1699, 0.1699, 0.7818], ["F", "4c", 0.2611, 0.2611, 0.1713]], "relaxed_in": "r²SCAN", "starting_structure": "a calculated one from the Alexandria database"}, "values": {"mean_charges_e": {"Cs": 0.94, "Tl": 0.92, "Tc": 2.42, "F": -0.71}, "mean_basin_volumes_Å3": {"Cs": 36.6, "Tl": 33.5, "Tc": 10.6, "F": 17.1}}, "ground_state": {"method": "r²SCAN", "program": "our DFT code", "energy_above_hull_meV_per_atom": 59, "magnetic_order": "ferromagnetic", "kind_of_order_is_decided_in_this_method": false}, "notes_on_the_results": {"notes": ["The basins leave out 8% of the cell, where the density is under 0.001 electrons per bohr³.", "The remaining notes are on the crystal's structure and ground state.", "The magnetic order is undecided, since the lowest states are too close to rank with confidence.", "The gap depends on the order: in r²SCAN and on the same k-points, another state, with opposed spins and no net moment, has a gap that is 0.05 eV wider.", "Without a U, the gap in r²SCAN of a compound with moments on an open d shell can be several times too narrow."]}, "run_times": {"this_property": ["Our DFT code, r²SCAN single point with Bader charges (18 atoms, 100 k-points, spin-polarised): 34 s on 16 vCPUs (Intel Xeon)."]}}